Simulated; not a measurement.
{"formula": "Na3Sr2UO6", "space_group": "C2/m", "property": "band gap", "method": {"name": "HSE06, without phonons or spin–orbit coupling", "program": "dft", "known_error": "We have no test on such magnets, and in our tests on four magnetic dioxides of actinides HSE06 missed the measured gap by 0.3 eV on average."}, "notes": ["HSE06's band edges were sought on its k-mesh, at points where the ground state's bands lie at or near their edges, and where its own levels pointed to a narrower gap. So a place that symmetry doesn't fix is usually taken from those bands, and is only rough.", "Spin–orbit coupling, which is left out, splits a partly filled f shell, and may change this gap markedly.", "Coordinates of k are in the reciprocal axes of the conventional cell.", "The remaining notes are on the crystal's structure and ground state.", "The ground state's moments on uranium are the spins alone, without the orbital moments that spin–orbit coupling brings. The real moments on uranium, and their order, may be quite different, or they may vanish.", "r²SCAN+U can choose the wrong magnetic order, or give one to a crystal that really has none."], "caution": "The crystal's structure or ground state is in some doubt; see the notes after the results.", "values": {"band_gap_eV": 3.98, "gap_type": "direct", "valence_top_at": "near k = (0, 0.67, 0)", "conduction_bottom_at": "near k = (0, 0.67, 0)", "least_direct_gap_eV": 3.98, "band_gap_with_spin_orbit_eV": null, "sizes_of_the_largest_moments_within_atomic_spheres_μB": {"U": 0.88}}, "structure": {"cell": {"a": 6.168, "b": 10.756, "c": 5.896, "beta": 110.3}, "sites": [["Na", "2a", 0, 0, 0], ["Na", "4g", 0, 0.3455, 0], ["Sr", "4h", 0, 0.1677, 0.5], ["U", "2d", 0, 0.5, 0.5], ["O", "4i", 0.2763, 0, 0.7135], ["O", "8j", 0.2185, 0.3541, 0.7219]], "relaxed_in": "r²SCAN+U (U = 1 eV on uranium)", "starting_structure": "a calculated one from the Alexandria database"}, "ground_state": {"method": "r²SCAN+U", "program": "dft", "energy_above_hull_meV_per_atom": 0, "band_gap_eV": 2.73, "band_gap_with_spin_orbit_eV": 2.49, "magnetic_order": "ferromagnetic", "kind_of_order_is_decided_in_this_method": false}, "notes_on_the_results": {"notes": ["Both edges belong to the majority spin.", "The valence bands are as high at Γ, to within 0.01 eV.", "HSE06 with spin–orbit coupling isn't set up here for magnets. The change that the coupling makes in r²SCAN+U would leave a gap of 3.74 eV, but what it does to this partly filled shell there needn't hold in HSE06.", "The remaining notes are on the crystal's structure and ground state.", "The magnetic order is undecided, since the lowest states are too close to rank with confidence.", "The gap depends on the order: in r²SCAN+U and on the same k-points, another state, with opposed spins and no net moment, has a gap that is 0.11 eV wider."]}, "run_times": {"this_property": ["HSE06 single point with band energies, 2 runs (12 atoms, 36 k-points, bands at 5 k-points, spin-polarised): 75 to 86 s each on 16 vCPUs.", "PBEsol+U single point, 2 runs (12 atoms, 20 k-points, spin-polarised): 7 to 10 s each on 4 vCPUs.", "PBEsol+U search for the lowest filling of the orbitals (12 atoms, 20 k-points, spin-polarised, light settings): 49 s on 4 vCPUs (AMD EPYC).", "Together these used 47 vCPU-minutes."]}}